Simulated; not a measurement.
{"step": "tmm* → CH2C(CH)CH2* + H*", "abbreviations": {"tmm": "trimethylenemethane, C4H6"}, "face": "tetragonal WSi₂(112)", "about": "Part of a network of reactions for the thermal atomic layer deposition of WSi2 on itself. The slab was cut from the crystal at rev-vdW-DF2's lattice (a = 3.226, c = 7.858 Å), and is 8.4 Å thick, with its lowest 57% of atoms held and Si outermost. In rev-vdW-DF2 it had the lowest surface energy of 19 endings of 9 low-index faces that aren't polar, each in its smallest cell, at chemical potentials midway between those of the film's equilibria with its two neighbouring solids. In rev-vdW-DF2's tests of this slab with Cl, CO and an adatom, a finer k-mesh than the energies' moved an energy of adsorption by up to 0.005 eV (0.3%), a wider cell (where the site was the same) by 0.04 eV (2.4%), and more held layers by 0.09 eV (5.5%), where the percentages are of those energies' mean size. Its outer atoms shift off their symmetric places, in patterns that lie within 0.02 eV a cell of one another. The film is taken to be this form of the crystal, though it may grow in another, or be amorphous.", "method": "Plane-wave PAW DFT in our DFT code. rev-vdW-DF2 made the structures and vibrations, from starts that learned potentials proposed, and r²SCAN+rVV10, optB88-vdW and RPBE are single points on those structures. optB88-vdW is close kin to rev-vdW-DF2, so their agreement shows little, and RPBE has no dispersion, so it binds large fragments too weakly. A star marks what is adsorbed. Each fragment is alone in its cell on a clean face, where a film that grows is crowded and rough. Energies are electronic, with no zero-point energy unless they say so. The slab is W24Si60, with its lowest 48 atoms held, in a cell of 1.24 nm² by 25 Å, with a dipole correction. Its k-mesh is 2×2 shifted for structures and 3×3 for energies, which are extrapolated from a Gaussian smearing of 0.2 eV. Each energy had a search for lower electronic states. rev-vdW-DF2's also tested for a magnet, and the other methods have spin only where it found one. Wavenumbers are with the slab held still, so by the reduced mass the stretch of a bond to one of its atoms is too low, by up to about half where that atom is much the lighter. Reactants and products are each at their lowest found, and apart, from runs that aren't among those timed here. Atoms count as bonded within 1.22 times the sum of their covalent radii plus 0.1 Å, and hollows of different stacking aren't told apart.", "search": "The learned potential PET-MAD began 18 scans and 40 guesses with the bonds half made, and refined the lowest, which it also tried at 24 other places. Another learned potential climbed from 32 copies of the lowest tops. DFT tried 4 of the lowest paths, and a lower one may exist. Moves between sites and conformers are taken to be faster than the step. One calculator jumped between all these structures, which is the likely cause of any warning on its trajectory's energy.", "known_errors": ["Against 15 barriers of small molecules on Ru, Rh, Ir and NiAl, derived from measurements (three are those of functionals that match molecular beams, one of them RPBE), the mean absolute error was 0.41 eV (46% of the mean size) in rev-vdW-DF2, 0.50 (55%) in r²SCAN+rVV10, 0.35 (39%) in optB88-vdW and 0.16 (18%) in RPBE. On average rev-vdW-DF2 put the 7 from the gas 0.56 eV (77%) too low, the 5 splittings on the surface 0.29 eV (31%) too low and the 3 recombinations 0.28 eV (22%) too high. In rev-vdW-DF2, 29 differences between them of over 0.2 eV (0.87 on average) were 58% off, and 86% had the right sign. So rev-vdW-DF2 missed our pass mark (0.2 eV and 25%, with differences under 50% off and 85% right in sign). RPBE met it. Trends between faces are barely tested. No measured case had a halogen, a precursor or a large ligand, or was on Mo or a silicide.", "A random 162 steps were searched again on PET-MAD alone, about three times as hard and from another seed. In rev-vdW-DF2 its top was over 0.1 eV lower (about 14% of a typical barrier) in 24, and that much higher in 11. Only 10 of the lower ones were converged saddles that lead to the products, and those were at most 0.5 eV lower.", "As a test of the program alone, VASP made r²SCAN+rVV10 single points on the same structures for 1099 steps of smaller fragments without spin. Its barriers differed from our DFT code's by a mean 0.004 eV (0.6% of their mean size), and by at most 0.03."], "outcome": "The top is a saddle that was converged on DFT's forces, with a negative curvature along its mode. DFT relaxations from its two sides gave the structures before and after it. Those could stop at 0.05 eV/Å, so either may be a shelf and no true minimum.", "top_above_the_reactants_eV": {"rev-vdW-DF2": 1.27, "r²SCAN+rVV10": 1.28, "optB88-vdW": 1.37, "RPBE": 1.46, "range": "0.19 eV, 14% of their mean size (0.10 eV without RPBE)"}, "reaction_energy_eV": {"rev-vdW-DF2": 0.12, "r²SCAN+rVV10": 0.01, "optB88-vdW": 0.18, "RPBE": 0.32, "range": "0.31 eV, 197% of their mean size (0.17 eV without RPBE)", "signs": "too near zero to tell"}, "rates": {"about": "By transition-state theory, at kT/h over the highest in free energy of the top and the two sides, with no tunnelling, diffusion or count of equivalent paths. Where two fragments meet, a constant is per site, and is to be multiplied by both coverages. The adsorbate's atoms vibrate harmonically on a rigid slab, with imaginary modes and those under 50 cm⁻¹ raised to that, which understates the entropy of what is loosely bound.", "°C": [200, 300, 400], "forward": {"rev-vdW-DF2_zero_point_change_to_the_top_eV": -0.16, "rev-vdW-DF2_prefactor_over_the_top_at_300_°C_per_s": "4.8e+12", "log10_rate_constant_per_s": {"rev-vdW-DF2": [0.7, 2.9, 4.4], "r²SCAN+rVV10": [0.7, 2.8, 4.3], "optB88-vdW": [-0.2, 2.1, 3.7], "RPBE": [-1.2, 1.2, 3.0], "range": [1.9, 1.7, 1.4], "range_without_RPBE": [0.9, 0.8, 0.7]}}, "backward": {"rev-vdW-DF2_zero_point_change_to_the_top_eV": -0.05, "rev-vdW-DF2_prefactor_over_the_top_at_300_°C_per_s": "2.4e+13", "log10_rate_constant_per_s": {"rev-vdW-DF2": [1.6, 3.7, 5.2], "r²SCAN+rVV10": [0.3, 2.7, 4.3], "optB88-vdW": [1.2, 3.4, 4.9], "RPBE": [1.7, 3.8, 5.3], "range": [1.4, 1.1, 1.0], "range_without_RPBE": [1.3, 1.0, 0.9]}}}, "in_rev-vdW-DF2": {"apart": {"tmm*": "C to 1 Si (×2)", "CH2C(CH)CH2*": "C to 1 Si and 1 W; C to 1 Si (×2)", "H*": "H to 1 Si"}, "along_the_path": {"before": {"eV_against_the_top_on_the_structures_mesh": -0.89, "parting_C1–H2_Å": 1.1, "bonded": "C to 1 Si (×2)"}, "top": {"eV_against_the_top_on_the_structures_mesh": 0.0, "parting_C1–H2_Å": 1.6, "bonded": "C to 1 Si and 1 W; H to 1 Si and 1 W; C to 1 Si"}, "after": {"eV_against_the_top_on_the_structures_mesh": -0.17, "parting_C1–H2_Å": 2.29, "bonded": "C to 1 Si and 1 W; H to 1 Si and 1 W; C to 1 Si"}}, "at_the_top": {"bonds_to_the_slab_Å": {"C1–Si(s)": [1.88], "C1–W(s)": [2.44], "H2–W(s)": [1.83], "H2–Si(s)": [1.87], "C5–Si(s)": [1.96]}, "own_bonds_Å": {"C1–C4": 1.5, "C4–C5": 1.51, "C4–C8": 1.35}, "bader_charge_e": -1.6, "bader_charges_e": {"C1": -0.88, "C4": -0.01, "C5": -0.58, "C8": -0.06}, "work_function_eV": {"clean": 4.63, "with_it": 4.32}, "d_band_centre_of_the_bonded_atoms_when_clean_eV": -0.31, "largest_move_of_a_slab_atom_Å": 0.69, "wavenumbers_cm-1": "772i 85 138 179 280 363 414 482 573 632 675 708 730 841 860 946 985 1040 1067 1131 1218 1375 1401 1589 1604 2930 2931 2998 3041 3128", "structure_Å": "C1 0.00 0.00 1.11; H2 1.38 -0.02 0.31; H3 0.51 -0.85 1.59; C4 0.08 1.27 1.90; C5 1.45 1.92 1.96; H6 1.46 2.76 2.67; H7 2.24 1.21 2.26; C8 -1.01 1.90 2.38; H9 -2.00 1.46 2.28; H10 -0.93 2.85 2.90; W(s) 0.55 0.58 -1.20; Si(s) -1.39 -0.61 0.01; Si(s) 3.02 -0.25 -0.55; Si(s) 1.88 2.55 0.16"}}, "run_times": ["a search for a fragment's poses with the learned potential PET-MAD (94 atoms): 743 s on 16 vCPUs (Intel Xeon).", "a search for a step's saddles with the learned potential PET-MAD (94 atoms): 1,337 s on 16 vCPUs (AMD EPYC).", "rev-vdW-DF2 search for a saddle and its ends in our DFT code, with the learned potential PET-MAD choosing the steps, 2 runs (94 atoms): 515 to 1,398 s each on 16 vCPUs (AMD EPYC, Intel Xeon).", "rev-vdW-DF2 relaxation of a slab in our DFT code (84 atoms): 26 s on 16 vCPUs (AMD EPYC).", "rev-vdW-DF2 single point on a slab in our DFT code, with a search for lower electronic states, 3 runs (84 to 94 atoms): 16 to 249 s each on 16 vCPUs (AMD EPYC).", "r²SCAN+rVV10 single point on a slab in our DFT code, with a search for lower electronic states, 2 runs (84 to 94 atoms): 82 to 113 s each on 16 vCPUs (AMD EPYC).", "optB88-vdW single point on a slab in our DFT code, with a search for lower electronic states, 2 runs (84 to 94 atoms): 29 to 97 s each on 16 vCPUs (AMD EPYC, Intel Xeon).", "RPBE single point on a slab in our DFT code, with a search for lower electronic states, 2 runs (84 to 94 atoms): 19 to 29 s each on 16 vCPUs (AMD EPYC).", "searches for saddles and their ends with a learned potential, and not DFT (94 atoms): 8 s on one shared H100.", "rev-vdW-DF2 force constants of an adsorbate by finite differences in our DFT code, 2 runs (94 atoms): 496 to 555 s each on 16 vCPUs (Intel Xeon)."]}